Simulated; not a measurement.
{"formula": "MgAl4O7", "space_group": "C2/c", "property": "large polarons", "method": {"name": "r²SCAN, by Fröhlich's model and Feynman's solution of it, from the band masses, the Born charges and the vibrations at Γ", "program": "dft", "known_error": "In our tests on six simple semiconductors and halides, the electrons' coupling lay within 20% of the value that follows from measurements in five (listed by Devreese, arXiv:cond-mat/0004497) and was half of it in CuCl (whose measured phonon we took from memory), and holes, edges of d or f bands and compounds of Pb, Bi or Po weren't tested."}, "notes": ["Masses are in electron masses, at the polar phonons' energy from each band edge, and α is the Fröhlich coupling. The model leaves out short-range forces, which can trap a carrier whatever its α.", "Here k is in the reciprocal vectors of the cell that is given.", "The remaining notes are on the crystal's structure and ground state.", "The gap in r²SCAN is typically 20 to 30% too narrow, by our tests."], "values": {"electron_frohlich_coupling": 4.1, "electron_polaron_binding_meV": 192, "electron_polaron_mass_m_e": 1.1, "hole_frohlich_coupling": 10.2, "hole_polaron_binding_meV": null, "hole_polaron_mass_m_e": null, "mean_longitudinal_polar_phonon_meV": 44}, "structure": {"cell": {"a": 12.331, "b": 8.648, "c": 5.273, "beta": 105.94}, "sites": [["Mg", "4e", 0, 0.2132, 0.25], ["Al", "8f", 0.1203, 0.4377, 0.7106], ["Al", "8f", 0.1509, 0.0832, 0.8284], ["O", "4e", 0, 0.4599, 0.25], ["O", "8f", 0.1067, 0.2442, 0.6259], ["O", "8f", 0.1078, 0.0786, 0.12], ["O", "8f", 0.1988, 0.4428, 0.0522]], "relaxed_in": "r²SCAN", "starting_structure": "a guess, made by putting other elements into another crystal's structure, and relaxing or resizing it with learned potentials"}, "ground_state": {"method": "r²SCAN", "program": "dft", "energy_above_hull_meV_per_atom": 54, "magnetic_order": "none"}, "notes_on_the_results": {"notes": ["ε∞ is 2.69 and ε₀ is too large to be sure of, and 1/ε∞ − 1/ε₀, as a mean over directions, is 0.324. The longitudinal polar modes that screen most lie between 11 and 120 meV. One mean stands for them only roughly.", "Electrons, at Γ: the conductivity mass is 0.41, and α uses ⟨√m⟩² = 0.41. Summed over the polar modes, α is 4.10, and with a mean phonon of 44 meV the length √(ħ/2mω) is 14.5 Å. The polaron is bound by 192 meV, and its mass is 1.1.", "Holes, at Γ: the conductivity mass is 2.3, and α uses ⟨√m⟩² = 2.6. Summed over the polar modes, α is 10.23, and with a mean phonon of 44 meV the length √(ħ/2mω) is 5.8 Å. The polaron is bound by 613 meV, and its mass is 630. With the band's anisotropy, the coupling is taken to add to the polaron's mass as α = 11.90 would in a round band. By direction and band, the masses run from about 1.2 to 4.4 or more, so one mass stands for them only roughly. The polaron's binding and mass count as no value, since so strongly coupled a carrier may well trap itself and hop, which a large polaron's model doesn't describe. Another valley at a point near k = (0.49, 0, 0.27), 0.08 eV further from the gap, is left out."]}, "run_times": {"this_property": ["r²SCAN DFPT Γ-point phonons, permittivity and Born charges with their ground state (24 atoms, 36 k-points, 36-point k-mesh for the density and further k-points of its own for the field's response): 35 s on 16 vCPUs (AMD EPYC).", "r²SCAN single point with band energies (24 atoms, 36 k-points, bands at 105 k-points): 9 s on 16 vCPUs (AMD EPYC).", "r²SCAN single point with band energies, 3 runs (24 atoms, 36 k-points): from 7 s (bands at 10 k-points) to 8 s (bands at 17 k-points) on 4 vCPUs (AMD EPYC), summing to 23 s.", "Together these used 13 vCPU-minutes."]}}